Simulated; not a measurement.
{"formula": "Pb2SnO4", "space_group": "P4_2/mbc", "property": "effective masses", "method": {"name": "r²SCAN without spin–orbit coupling or phonons, as the bare bands' conductivity masses, averaged over each edge's carriers at 300 K", "program": "The DFT code and BoltzTraP2 26.3.1", "known_error": "In our tests against HSE06 with spin–orbit coupling, r²SCAN's mean masses were 8% off for the electrons of 12 semiconductors and 13% off for the holes of nine, which were mostly too light."}, "notes": ["A carrier's mass is the harmonic mean over directions.", "The distance to the next band is the least at one k-point, among the states within 0.1 eV of the edge.", "Spin–orbit coupling on its heavy atoms can change the masses markedly.", "The remaining notes are on the crystal's structure and ground state.", "The gap in r²SCAN is typically 20 to 30% too narrow, by our tests.", "With spin–orbit coupling a gap in r²SCAN is usually too narrow, so it needn't be nearer the real one than the gap without."], "caution": "The crystal's structure or ground state is in some doubt; see the notes after the results.", "values": {"electron_mass_mₑ": 0.35, "electron_masses_by_direction_mₑ": {"in the ab plane": 0.34, "along c": 0.36}, "electron_density_of_states_mass_mₑ": 0.34, "effective_density_of_conduction_states_at_300_K_per_cm3": 5e+18, "conduction_bottom_at": "Γ", "distance_to_the_next_conduction_band_eV": 0.11, "hole_mass_mₑ": 2.0, "hole_masses_by_direction_mₑ": {"in the ab plane": 2.2, "along c": 1.7}, "hole_density_of_states_mass_mₑ": 4.0, "effective_density_of_valence_states_at_300_K_per_cm3": 2e+20, "valence_top_at": "M", "distance_to_the_next_valence_band_eV": 0.0}, "structure": {"cell": {"a": 8.807, "c": 6.347}, "sites": [["Pb", "8h", 0.1431, 0.1617, 0], ["Sn", "4d", 0, 0.5, 0.25], ["O", "8g", 0.335, 0.835, 0.25], ["O", "8h", 0.0962, 0.6231, 0]], "relaxed_in": "r²SCAN", "starting_structure": "a calculated one from the Materials Project"}, "ground_state": {"method": "r²SCAN", "program": "dft", "energy_above_hull_meV_per_atom": 0, "magnetic_order": "none"}, "notes_on_the_results": {"notes": ["Two bands meet at the valence top, to within 5 meV.", "The remaining notes are on the crystal's structure and ground state.", "The ground state's band edges weren't searched for again with spin–orbit coupling, so its gap with that may be too wide."]}, "run_times": {"this_property": ["r²SCAN single point with band energies, 6 runs (28 atoms, 24 k-points): from 12 s (bands at 24 k-points) to 51 s (bands at 320 k-points) on 16 vCPUs (AMD EPYC), summing to 3.2 min.", "r²SCAN single point with band energies (28 atoms, 24 k-points, bands at 1 k-point): 12 s on 4 vCPUs (AMD EPYC).", "BoltzTraP2, band interpolation and Boltzmann transport (28 atoms, 6 bands, 621 irreducible k-points): 17 s on 4 vCPUs (AMD EPYC).", "Together these used 53 vCPU-minutes."]}}